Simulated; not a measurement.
{"title": "A matched pair for the selective deposition of HfO₂: Hf(OtBu)₄, with no inhibitor, on NiAl(110) and on HfO₂", "precursor": "Hf(OtBu)₄ [tetrakis(tert-butoxo)hafnium]", "series": ["Selective deposition: Hf(OtBu)₄ [tetrakis(tert-butoxo)hafnium], with no inhibitor, on two surfaces. The first is each member in turn, and the second is amorphous HfO₂ with 6.7 OH per nm²"], "method": "Plane-wave PAW DFT, on periodic slabs. Learned potentials quenched any glass and proposed the poses and paths, and r²SCAN+rVV10 refined the lowest, so it gives the structures, bond lengths and charges. The other functionals' energies are single points on those structures, with hybrids only where the slab has a gap. A lower pose or path may exist, and only a few sorts of first reaction were searched.", "known_errors": "Such calculations failed our test of whether they predict a measured selectivity. A kinetic rule, which we fixed beforehand, turned their energies into a call of growth on one surface, on the other, or with no selectivity. It was right for 22 of 50 published cases (44%), where always saying “no selectivity” is right for 25. Of the 25 selective cases it got 6 and had 3 backwards, and it called 9 of the other 25 selective. Where all the functionals agreed it was right for 19 of 38. On 24 further cases it got 11, as does that same guess. This tests the slabs, the energies and that rule together, and says nothing of any one energy's accuracy. The simpler comparisons of rates that are given here weren't tested themselves, and neither they nor the methods' agreement should be read as a forecast of whether or where a film grows. Each surface is one small, ideal patch, which is taken to stay as it is. A rate is that of the most reactive site that was found, however scarce, so a face with few such sites can seem as reactive as one with many. Steps, grain boundaries, dirt, later reactions, the precursor's decomposition in the gas and the growth of nuclei are left out, so a ratio of first steps' rates isn't a film's selectivity. This method's transition states missed our check against measurements: r²SCAN+rVV10 put 18 of 19, mostly of small molecules on silicon and metals, lower against the gas than experiments do, and was off by 0.38 eV on average (76% of their mean size, or 3.7 decades in a rate at 250 °C), and rev-vdW-DF2 by 0.30 eV (59%). A second check judged r²SCAN+rVV10's mean errors by pass marks that we fixed beforehand. Its measurements are mostly of small molecules, and its desorptions mostly of weakly bound ones, near 200 K. The 55 free-energy barriers to desorption from metals were 22% off, mostly too high, which passes, but is no better than guessing one value for all (rev-vdW-DF2 was 30% off, mostly too low, and misses). Without Au and Ag r²SCAN+rVV10's error is 32%, which would miss. The 31 on bare oxides and graphite were 18% off, which passes (rev-vdW-DF2 was 29% off, and misses). The 20 prefactors of desorption were 1.5 decades off, mostly too high, which only just passes, but is no better than guessing one value for all. The 16 free-energy barriers to a first reaction on metals were 26% off, mostly too low, which misses (rev-vdW-DF2 was 26% off, mostly too low, and misses). The 14 free-energy barriers to a layer's decomposition on metals were 51% off, mostly too high, which misses, and is no better than guessing one value for all (rev-vdW-DF2 was 50% off, and misses). The worst was four times too high, in a perfect layer that left its fragments no free site, and 3 more layers gave no value. The 10 chances that a precursor reacts at a collision were 4.2 decades off, too high in 8, which misses, and is no better than guessing one value for all (rev-vdW-DF2 was 4.0 decades off, too high in 8, and misses). About half of those references are our estimates from the dose that saturates a face, whereas the calculation is for its best site. The 12 chances that H₂ or CH₄ reacts at a collision with a metal were 1.6 decades off, too high in 12, which passes (rev-vdW-DF2 was 1.0 decades off, too high in 10, and passes). The 43 full layers' densities were 27% off, which misses. On metals the outcome was right for 42 of 43 molecules that react on heating, and 18 of 27 that leave whole, which misses. Another 5 of its slowest cases hadn't ended. No rate was checked for a precursor of Mo, Ru or Hf, on a native oxide, or for any precursor on a layer.", "definitions": "Energies are electronic ones, in eV, with no zero-point term. A binding energy, a top and a reaction energy count from the surface and the molecule apart, and are negative where they lie lower. A reaction's top is its highest saddle, or what stands in for one, and its products may lie higher still. Its barrier is that top above the whole molecule's bound state, as it's given. No barrier was searched between that state and the gas or a path's start, so the desorption barrier is taken as the binding's size. A reaction's values are those of the site where its path was followed, and its product may lie lower at another. A table of the fastest reaction's rates takes each method's own fastest at each temperature. A star marks what is bound to the surface, and ·H a molecule or ligand that has taken up a hydrogen.", "rates": {"about": "Rates are by transition-state theory, from each named method's energies on r²SCAN+rVV10's structures, with a value for each temperature. The spread is the range of the methods' logarithms. rev-vdW-DF2 and optB88-vdW are close kin, so their agreement shows little. Gases are ideal, with their translation, rigid rotation, symmetry number and spin. Calculated vibrations are r²SCAN+rVV10's harmonic ones, of the whole molecule and of the surface's light atoms that it engages. A small imaginary one counts as real, and any under 50 cm⁻¹ is raised to that. Estimated vibrations come from a rule of ours, which turns a gas's rigid motions into soft vibrations and is fitted to calculated ones, so their prefactors are only typical ones. On 919 calculated states, most of them outside that fit, it misses the free energy's thermal part by 12% on average (about 13-fold in a rate at 280 °C), and by far more with bulky ligands, so it's shifted to match a like calculated state where there is one. Every site is taken to cover 0.2 nm², to match the calculated one, to ignore its neighbours and to trap each molecule that strikes it while it's empty. Desorption follows from that by detailed balance. “At once” marks a constant over kT/h, about 10¹³ s⁻¹, where this theory fails and no spread is given. A reaction's rate is how fast an unreacted site is converted for good, if that were its only reaction. A product can fall back until its by-product leaves, or until a further step uses it up, which is assumed to take a second. Only the time that a site spends unreacted is counted, so a rate can exceed that step's. An H atom that splits off an arriving molecule on a metal is assumed not to return. The rate includes the wait for a molecule, so it can't exceed the collisions, and methods that all reach that limit may still differ on the barrier. Tunnelling, other conformers and a weakly bound molecule's free gliding are left out, so the spread isn't the whole error. These are single steps on an ideal face, and not rates of growth.", "celsius": [150, 250, 350], "pressures_Pa": {"precursor": 10}}, "surfaces": {"NiAl(110)": {"is": "bare NiAl(110)", "work_function_eV": {"r²SCAN+rVV10": 4.87}}, "HfO₂": {"is": "amorphous HfO₂ with 6.7 OH per nm²", "note": "This is one patch of 1.2 nm² of one glass, whose sites differ from each other and from other patches'.", "slab's_band_edges_from_the_vacuum_eV": {"r²SCAN+rVV10": {"highest_filled": -5.68, "lowest_empty": -1.39}, "HSE06-D3(BJ)": {"highest_filled": -6.37, "lowest_empty": -1.07}}}}, "precursor_on_the_clean_surfaces": {"NiAl(110)": {"cell": "0.92 nm², 64 atoms before the gas, 3×3 k-points and 540 eV", "doubts": ["Some of these results are doubtful; see the notes after them."], "whole_molecule": {"held_by": "2 bonds between its O and the face's Al, 2 bonds between its Hf and the face's Al and 2 bonds between its Hf and the face's Ni", "shortest_distances_Å": {"its O to the face's Al": 1.9, "its Hf to the face's Al": 3.12, "its Hf to the face's Ni": 3.06}, "its_most_stretched_bond": "Hf–O, by 10%", "bader_charge_of_the_bound_molecule_e": -0.56, "binding_energy_eV": {"r²SCAN+rVV10": -1.99, "rev-vdW-DF2": -1.59, "optB88-vdW": -2.1, "spread": "0.51 eV (26%)"}, "vibrations": "calculated", "desorption": {"log10_prefactor_per_second_at_250_C": 24.2, "log10_rate_constant_per_second": {"r²SCAN+rVV10": [1.9, 6.2, 9.0], "rev-vdW-DF2": [6.7, 10.0, 12.3], "optB88-vdW": [0.5, 5.1, 8.1], "spread": [6.2, 4.9, 4.2]}}}, "fastest_reaction_by_r²SCAN+rVV10_at_250_C": {"equation": "Hf(OtBu)₄ → C₁₆H₃₅HfO₄* + H*, by C–H scission", "doubts": ["Some of these results are doubtful; see the notes after them."], "sort": "scission of one of its C–H bonds", "lengths_at_its_top_Å": {"C–H, parting": 1.57}, "bader_charge_of_the_gas's_atoms_at_its_end_e": -1.23, "barrier_eV": {"r²SCAN+rVV10": 0.9, "rev-vdW-DF2": 0.97, "optB88-vdW": 1.12, "spread": "0.22 eV (24%)"}, "top_eV": {"r²SCAN+rVV10": -1.09, "rev-vdW-DF2": -0.61, "optB88-vdW": -0.98, "spread": "0.48 eV (44%)"}, "reaction_energy_eV": {"r²SCAN+rVV10": -1.38, "rev-vdW-DF2": -0.87, "optB88-vdW": -1.27, "spread": "0.51 eV (37%)"}, "vibrations": "calculated", "log10_prefactor_per_second_at_250_C": 12.7, "notes_on_the_results": {"doubts": ["By r²SCAN+rVV10 at 250 °C its H could return within a second, so its rate holds only if that H is carried off.", "On its path the molecule comes near its periodic image, so the values include that contact."]}}, "log10_rate_of_the_fastest_reaction_per_site_per_second": {"r²SCAN+rVV10": [3.7, 3.3, 1.7], "rev-vdW-DF2": [0.4, -1.1, -2.2], "optB88-vdW": [1.3, 2.4, 0.8], "spread": [3.3, 4.4, 3.9]}, "other_reactions": [{"equation": "Hf(OtBu)₄ → Hf(OtBu)₃* + OtBu*", "doubts": ["Its top is the highest structure on the lowest way through all that DFT's search calculated, and may be no true saddle.", "Some of these results are doubtful; see the notes after them."], "r²SCAN+rVV10": {"top_eV": -0.72, "reaction_energy_eV": -1.46}, "notes_on_the_results": {"doubts": ["At 250 °C its product mostly falls back.", "On its path the molecule comes near its periodic image, so the values include that contact."]}}], "notes_on_the_results": {"doubts": ["The bound molecule comes within 2.0 Å of its periodic image, so its energy includes that contact."]}}, "HfO₂": {"cell": "2.39 nm², 210 atoms before the gas, 1×1 k-points and 540 eV", "whole_molecule": {"held_by": "2 bonds between its Hf and the face's O, 1 bond between its O and the face's Hf and 3 hydrogen bonds between its O and the face's H", "shortest_distances_Å": {"its Hf to the face's O": 2.16, "its O to the face's Hf": 2.27, "its O to the face's H": 1.61}, "its_most_stretched_bond": "Hf–O, by 17%", "bader_charge_of_the_bound_molecule_e": 0.02, "binding_energy_eV": {"r²SCAN+rVV10": -2.5, "rev-vdW-DF2": -1.85, "optB88-vdW": -2.44, "HSE06-D3(BJ)": -2.52, "ωB97M-V": -2.71, "spread": "0.86 eV (34%)"}, "vibrations": "calculated", "desorption": {"log10_prefactor_per_second_at_250_C": 25.4, "log10_rate_constant_per_second": {"r²SCAN+rVV10": [-3.1, 2.4, 6.1], "rev-vdW-DF2": [4.8, 8.7, 11.4], "optB88-vdW": [-2.4, 3.0, 6.5], "HSE06-D3(BJ)": [-3.2, 2.3, 6.0], "ωB97M-V": [-5.5, 0.4, 4.4], "spread": [10.3, 8.3, 7.0]}}}, "fastest_reaction_by_r²SCAN+rVV10_at_250_C": {"equation": "O–H* + Hf(OtBu)₄ → O–Hf(OtBu)₃* + tBuOH", "sort": "exchange of its OtBu with the face's O–H", "lengths_at_its_top_Å": {"O–H, parting": 1.21, "H–O, forming": 1.22, "Hf–O, forming": 2.18}, "barrier_eV": {"r²SCAN+rVV10": 0.43, "rev-vdW-DF2": 0.34, "optB88-vdW": 0.39, "HSE06-D3(BJ)": 0.38, "ωB97M-V": 0.58, "spread": "0.24 eV (56%)"}, "top_eV": {"r²SCAN+rVV10": -2.08, "rev-vdW-DF2": -1.5, "optB88-vdW": -2.05, "HSE06-D3(BJ)": -2.13, "ωB97M-V": -2.12, "spread": "0.63 eV (30%)"}, "reaction_energy_with_the_by_product_in_the_gas_eV": {"r²SCAN+rVV10": -1.41, "rev-vdW-DF2": -1.07, "optB88-vdW": -1.36, "HSE06-D3(BJ)": -1.52, "ωB97M-V": -1.38, "spread": "0.45 eV (32%)"}, "desorption_barrier_of_the_by_product_eV": {"r²SCAN+rVV10": 0.82, "rev-vdW-DF2": 0.6, "optB88-vdW": 0.87, "HSE06-D3(BJ)": 0.81, "ωB97M-V": 0.93, "spread": "0.33 eV (40%)"}, "vibrations": "calculated", "log10_prefactor_per_second_at_250_C": 13.3, "notes_on_the_results": {"doubts": ["A neighbouring proton served, and at the path's end its group hasn't got the reacting group's own in return."]}}, "log10_rate_of_the_fastest_reaction_per_site_per_second": {"r²SCAN+rVV10": [4.1, 4.0, 4.0], "rev-vdW-DF2": [4.1, 4.0, 3.7], "optB88-vdW": [4.1, 4.0, 4.0], "HSE06-D3(BJ)": [4.1, 4.0, 4.0], "ωB97M-V": [4.1, 4.0, 4.0], "spread": [0.0, 0.0, 0.3]}, "other_reactions": [{"equation": "Hf(OtBu)₄ → Hf(OtBu)₃* + OtBu*", "doubts": ["Its top is the highest structure on the lowest way through all that DFT's search calculated, and may be no true saddle.", "Some of these results are doubtful; see the notes after them."], "r²SCAN+rVV10": {"top_eV": -1.57, "reaction_energy_eV": -1.97}, "notes_on_the_results": {"doubts": ["At 250 °C its product mostly falls back.", "Its reaction energy is that of a lower form of the product, to which no way was calculated."]}}]}}, "comparison": {"about": "These are calculated steps on ideal slabs, and no forecast of whether or where a film grows, even where the methods agree. A rule that we built on such steps called 22 of 50 published cases of selective deposition rightly (44%), where always saying “no selectivity” gets 25. What follows comes from the same states as the rates above. The precursor's uptake is how often an empty site gains it for at least a second. Where the bound molecule stays that long, every collision is assumed to count, less any that a calculated saddle before that state turns back. Otherwise it's the collisions times the chance of its likeliest reaction that leaves its central atom there. It has a range where a product can fall back or carry that atom off, or where the whole molecule, if it ignored its neighbours, would fill most sites but leaves within a second, as the further step that uses that state up takes a second or no time. Where r²SCAN+rVV10 has a by-product leave within that second, its calculated exit is the further step, and gives no range.", "log10_of_the_precursor's_uptake_on_NiAl(110)_over_that_on_HfO₂": {"r²SCAN+rVV10": [0.0, -0.7, -2.3], "rev-vdW-DF2": [-3.7, -5.2, -5.9], "optB88-vdW": [-0.1, -1.6, -3.2], "spread": [3.7, 4.5, 3.6]}, "at_250_C": "By r²SCAN+rVV10, on NiAl(110) the precursor is taken up by reacting (Hf(OtBu)₄ → C₁₆H₃₅HfO₄* + H*, by C–H scission), at about 10^3 s⁻¹. On NiAl(110) that holds only if the H that it loses doesn't return, which is unlikely unless it reacts further, as the step is uphill in free energy even with that H gone as H₂. On HfO₂ the precursor is taken up by reacting (O–H* + Hf(OtBu)₄ → O–Hf(OtBu)₃* + tBuOH), at about 10^4 s⁻¹. Its calculated uptake is within tenfold on the two by r²SCAN+rVV10, but at least tenfold faster on HfO₂ by rev-vdW-DF2 and optB88-vdW. It's over 1 s⁻¹ on both by r²SCAN+rVV10 and optB88-vdW."}, "run_times": {"about": "Measured hours of all the calculations that this pair draws on, most of which other records share. A card is a GPU.", "programs": ["dft", "dft", "PET-MAD-S 1.6.0", "dft-python", "simple-dftd3 1.7"], "r²SCAN+rVV10": {"core_hours": 1559.11}, "rev-vdW-DF2": {"core_hours": 39.29}, "optB88-vdW": {"core_hours": 38.29}, "HSE06-D3(BJ)": {"core_hours": 0.1, "card_hours": 0.17}, "ωB97M-V": {"core_hours": 0.22, "card_hours": 0.57}, "searches, and other runs": {"core_hours": 350.77, "card_hours": 0.13}}}